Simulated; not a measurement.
{"formula": "La2MgPt3Sn4", "space_group": "P-4m2", "property": "plasma frequency and Fermi velocity", "method": {"name": "r²SCAN", "program": "The DFT code and BoltzTraP2 26.3.1", "known_error": "In our tests on 28 metals, its plasma frequencies missed the measured ones by 13% in the median and were mostly too high, most of all in the magnets Fe and FeSn, at 1.7 and 2.6 times the measured."}, "notes": ["BoltzTraP2 interpolated the bands from 234 irreducible k-points. The sums over the Fermi surface are at 300 K, without spin–orbit coupling. The plasma frequency is Drude's, unscreened. All electrons are taken to have one mean free path λ, which isn't calculated. Correlations that make electrons heavier are left out."], "values": {"plasma_frequency_eV": 4.33, "rms_fermi_velocity_1e5_m_per_s": 6.76, "resistivity_times_mean_free_path_1e-16_ohm_m2": 18.5, "lowest_plasma_frequency_eV": 3.16, "highest_plasma_frequency_eV": 4.81, "resistivity_times_mean_free_path_along_best_axis_1e-16_ohm_m2": 15.3, "resistivity_times_mean_free_path_along_worst_axis_1e-16_ohm_m2": 31.7}, "structure": {"cell": {"a": 4.52, "c": 11.371}, "sites": [["La", "2g", 0, 0.5, 0.2542], ["Mg", "1a", 0, 0, 0], ["Pt", "1b", 0.5, 0.5, 0], ["Pt", "2g", 0, 0.5, 0.627], ["Sn", "1c", 0.5, 0.5, 0.5], ["Sn", "1d", 0, 0, 0.5], ["Sn", "2g", 0, 0.5, 0.8584]], "relaxed_in": "r²SCAN", "starting_structure": "a calculated one from the Alexandria database"}, "ground_state": {"method": "r²SCAN", "program": "dft", "energy_above_hull_meV_per_atom": 34, "magnetic_order": "none"}, "notes_on_the_results": {"notes": ["The plasma frequency is 4.81 eV in the ab plane and 3.16 along c, with a root mean square of 4.33. On their own k-mesh, these sums have 0.36 states per eV and atom at the Fermi level.", "The resistivity times λ is 15.3 × 10⁻¹⁶ Ω m² in the ab plane and 31.7 along c, with a harmonic mean of 18.5."]}, "run_times": {"this_property": ["r²SCAN single point with band energies (10 atoms, 196 k-points, bands at 42 k-points): 21 s on 4 vCPUs (AMD EPYC).", "r²SCAN single point with band energies, 4 runs (10 atoms, 196 k-points): from 14 s (bands at 98 k-points) to 32 s (bands at 320 k-points) on 16 vCPUs (AMD EPYC), summing to 94 s.", "BoltzTraP2, band interpolation and Boltzmann transport, 3 runs (10 atoms, 5 bands): from 4 s (234 irreducible k-points) to 8 s (98 irreducible k-points) on 4 vCPUs (AMD EPYC), summing to 17 s.", "Together these used 28 vCPU-minutes."]}}